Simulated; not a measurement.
{"formula": "K2AuP", "space_group": "Cmcm", "property": "self-trapping of a carrier as a small polaron", "of": {"carrier": "electron"}, "method": {"name": "r²SCAN+rVV10 supercell at one k-point, searched from several distortions in PBEsol, with the carrier's self-interaction avoided by taking its energy from an orbital of the distorted, neutral cell and its forces from a run with a twentieth of it", "program": "VASP 6.6.1, with our DFT code for the permittivities", "known_error": "In 34 cases in oxides and halides, of which only three were free holes, it agreed with measurement on whether a carrier traps itself."}, "notes": ["A starting distortion around a single atom was calculated for K and Au, and for no other element.", "The values leave out spin–orbit coupling.", "The remaining notes are on the crystal's structure and ground state.", "The gap in r²SCAN+rVV10 is typically 20 to 30% too narrow, by our tests."], "structure": {"cell": {"a": 9.68, "b": 7.396, "c": 6.086}, "sites": [["K", "8g", 0.1716, 0.3541, 0.25], ["Au", "4a", 0, 0, 0], ["P", "4c", 0, 0.7485, 0.25]], "relaxed_in": "r²SCAN+rVV10", "starting_structure": "a measured one from the Crystallography Open Database"}, "values": {"trapping_energy_eV": 0.0}, "ground_state": {"method": "r²SCAN+rVV10", "program": "our DFT code", "energy_above_hull_meV_per_atom": 0, "magnetic_order": "none"}, "notes_on_the_results": {"notes": ["The supercell has 48 atoms, and its images lie 9.7 Å apart. In that cell, at one mean-value k-point, away from Γ, VASP relaxed three starting distortions with PBEsol, in which none bound the electron, and then the likeliest of them with r²SCAN+rVV10. In r²SCAN+rVV10, at that k-point, the undistorted cell's lowest empty orbital is 51% on K, 42% on Au and 7% on P, counting only what lies within spheres about the atoms, which would miss much of it if it is s-like.", "No self-trapped electron was found. From the likeliest starting structure it spread too far to count as localised in both functionals, even when the forces that it exerts on the atoms were artificially increased. So the trapping energy is given as 0. A large polaron, wider than the cell, isn't ruled out."]}, "run_times": {"this_property": ["Our DFT code, r²SCAN single point, 2 runs (8 atoms): 8 s (48 k-points) and 9 s (180 k-points) on 4 vCPUs (AMD EPYC).", "Our DFT code, r²SCAN single point with band energies, 2 runs (8 atoms, 48 k-points): 8 s (bands at 8 k-points) and 9 s (bands at 70 k-points) on 4 vCPUs (AMD EPYC).", "Our DFT code, r²SCAN DFPT Γ-point phonons, permittivity and Born charges with their ground state (8 atoms, 5×5×5 k-mesh, further k-points of its own for the field's response): 44 s on 16 vCPUs (AMD EPYC)."]}}